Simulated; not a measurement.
{"formula": "HfCoPt2", "space_group": "P4/mmm", "property": "relaxed structure and formation energy", "method": {"name": "r²SCAN", "program": "dft", "known_error": "On magnetic metals in our tests, it missed measured formation enthalpies by 0.08 eV per atom and volumes by 2% on average. Its competing phases and elements may have used any of our builds. Put on one zero, their energies agreed within 0.13 meV per atom in nine of ten, but about one magnetic run in fifty ended in another state."}, "notes": ["A learned potential took the relaxation's first steps, and DFT finished it. No distortion of lower symmetry was looked for, except any that an order of spins or orbitals brings, so the crystal may be unstable against one.", "The values with spin–orbit coupling rest on a further run, with no atom moved and the spins started along c. All the others leave it out.", "The hull is built from a list of measured and predicted phases of these elements, in the same method. Most of those were relaxed by a learned potential and then loosely by DFT, which in a few left the potential's cell as it was.", "In our tests the cohesive energies of 22 transition metals missed by 0.4 eV per atom on average, and a compound carries its elements' errors in proportion.", "The states at the Fermi level are averaged over about 0.1 eV.", "The formation energy is relative to hcp Hf, ferromagnetic fcc Co (lower in r²SCAN than its usual form) and fcc Pt.", "Our list of phases has no other structure of this formula, so none was compared.", "r²SCAN puts the magnetic metals Cr, Fe and Co too low in energy beside many of their compounds, so one that has been made can seem unstable, most of all where that element is among its competing phases. In our tests, the formation energies of CoSb, Co₂P, Zr₂Co, HfCo₂, FeGe, FeSi and Cr₃Si lay about 0.1 to 0.2 eV per atom above measured ones, but those of Pt's alloys with Cr or Fe (CrPt₃, FePt, FePt₃ and Fe₃Pt) lay about as far below.", "r²SCAN can give a metal moments that are too large, or that the real one lacks, and can choose the wrong order."], "structure": {"cell": {"a": 3.93, "c": 3.921}, "sites": [["Hf", "1a", 0, 0, 0], ["Co", "1c", 0.5, 0.5, 0], ["Pt", "2e", 0, 0.5, 0.5]], "relaxed_in": "r²SCAN", "before_relaxation": {"source": "a calculated one from the Alexandria database", "space_group": "P4/mmm", "cell": {"a": 3.915, "c": 3.975}, "sites": [["Hf", "1a", 0, 0, 0], ["Co", "1c", 0.5, 0.5, 0], ["Pt", "2e", 0, 0.5, 0.5]]}}, "values": {"formation_energy_eV_per_atom": -0.86, "energy_above_hull_meV_per_atom": 22, "cohesive_energy_eV_per_atom": 6.47, "band_gap_eV": 0.0, "states_at_fermi_level_per_eV_per_atom": 0.24, "unenhanced_sommerfeld_coefficient_mJ_per_K2_per_mol_of_atoms": 0.55, "density_g_per_cm3": 17.21, "volume_Å3_per_atom": 15.14, "magnetic_order": "antiferromagnetic", "kind_of_order_is_decided_in_this_method": true, "net_moment_μB_per_formula_unit": 0.0, "formation_energy_with_spin_orbit_eV_per_atom": -0.85, "band_gap_with_spin_orbit_eV": 0.0, "states_at_fermi_level_with_spin_orbit_per_eV_per_atom": 0.22, "dimensions_of_bonding": 3, "is_polar": false, "nearest_neighbours_Å": {"Co–Pt": 2.78, "Hf–Pt": 2.78}, "neighbours": {"Hf": "8 Pt at 2.78 Å and 4 Co at 2.78 Å [cuboctahedron]", "Co": "8 Pt at 2.78 Å and 4 Hf at 2.78 Å [cuboctahedron]", "Pt": "4 Hf at 2.78 Å, 4 Co at 2.78 Å and 4 Pt at 2.78 Å [cuboctahedron]"}, "shortest_distances_of_other_pairs_Å": {"Hf–Hf": 3.92, "Co–Co": 3.92}, "lowest_mixture_of_other_formulas": [{"formula": "Hf7Pt10", "space_group": "Cmce", "share_of_atoms": 0.386, "formation_energy_eV_per_atom": -1.201, "structure_is_by_analogy": true}, {"formula": "HfPt3", "space_group": "P6_3/mmc", "share_of_atoms": 0.364, "formation_energy_eV_per_atom": -1.15, "structure_is_from": "the Materials Project"}, {"formula": "Co", "share_of_atoms": 0.25}], "energy_above_that_mixture_meV_per_atom": 22}, "notes_on_the_results": {"notes": ["The relaxed crystal is itself among the listed phases, one from Alexandria.", "It has no gap, as the valence and conduction bands overlap, by at least 0.68 eV.", "With spin–orbit coupling it has no gap, as the valence and conduction bands overlap by at least 0.58 eV. Without it there is none, as they overlap by at least 0.68 eV. The two overlaps come from different k-points, so a change in them needn't all be the coupling's."]}, "run_times": {"relaxation_and_ground_state": ["The learned potential PET-OMat, first guess at the structure, which DFT may not use (4 atoms): 7 s on 4 vCPUs (Intel Xeon).", "r²SCAN single point, 3 runs (spin-polarised): from 7 s (4 atoms, 128 k-points) to 19 s (8 atoms, 384 k-points, light settings) on 4 vCPUs (Intel Xeon), summing to 36 s.", "r²SCAN relaxation (4 atoms, 588 k-points, spin-polarised, 5 steps): 10 s on 4 vCPUs (Intel Xeon 6975P-C).", "r²SCAN relaxation (4 atoms, 3,528 k-points, spin-polarised, 4 steps): 10 s on 16 vCPUs (AMD EPYC).", "r²SCAN single point, 5 runs (light settings): from 5 s (4 atoms, 588 k-points) to 14 s (8 atoms, 300 k-points, spin-polarised) on 4 vCPUs (Intel Xeon 6975P-C), summing to 44 s.", "r²SCAN single point (8 atoms, 300 k-points, spin-polarised, light settings): 4 s on 16 vCPUs (AMD EPYC).", "r²SCAN single point, 3 runs (8 atoms, spin-polarised): from 3 s (294 k-points, light settings) to 3 s (320 k-points, light settings) on one H100 GPU, summing to 9 s.", "r²SCAN relaxation, 2 runs (8 atoms, spin-polarised): 7 s (294 k-points, 5 steps) and 40 s (810 k-points, 4 steps) on 16 vCPUs.", "r²SCAN single point with band energies (8 atoms, 810 k-points, bands at 186 k-points, spin-polarised): 4 s on one H100 GPU.", "r²SCAN single point with band energies (8 atoms, 810 k-points, bands at 539 k-points, spin-polarised): 31 s on 16 vCPUs (AMD EPYC).", "r²SCAN single point with band energies, 2 runs (8 atoms, 810 k-points, spin-polarised): 31 s (bands at 17 k-points) and 33 s (bands at 10 k-points) on 4 vCPUs (Intel Xeon 6975P-C).", "r²SCAN single point with density of states (8 atoms, 144 k-points, 1,152-point k-mesh for the density of states, spin-polarised): 29 s on 4 vCPUs (Intel Xeon 6975P-C).", "r²SCAN+SOC single point with density of states (8 atoms, 144 k-points, 1,152-point k-mesh for the density of states): 23 s on 16 vCPUs (AMD EPYC).", "r²SCAN+SOC single point with band energies (8 atoms, 144 k-points, bands at 12 k-points): 12 s on 16 vCPUs (AMD EPYC).", "Together these used 47 vCPU-minutes and 12 s of an H100."]}}